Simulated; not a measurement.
{"formula": "MnPd4Au4", "space_group": "I4/mmm", "property": "orbital make-up of the electronic states", "method": {"name": "r²SCAN, with Löwdin's projections of the states", "program": "our DFT code", "known_error": "In our tests on 61 crystals, our DFT code and VASP agreed within 0.05 eV on a centre and 1 point on a share nine times in ten, but another choice of orbitals often changes a share by 10 to 60% of itself, and typically moves a centre by 0.1 eV, or by 0.3 for an early metal's d and 0.7 for a metal's p."}, "notes": ["Our DFT code projects the states on free atoms' orbitals, made orthogonal by Löwdin's method, and our own script averages over energy, so counts and shares are approximate.", "A shell's centre is the mean energy of the middle 80% of its filled states, over all its element's atoms, and its marks are the means around their 10% and 90% points. Its count includes its share of the bonds, so a formally empty shell has one too.", "Energies are from the Fermi level, and states are counted down to −12 eV. A shell may have gaps between its marks, so its centre is a mean and needn't be a level. Weight in a distant band can pull a mark far out, and the centre too.", "Densities of states are of both spins, and are converged to about 5%, except beside narrow peaks and in dips. Those at the Fermi level are averaged over about 0.1 eV, so beside a steep edge they take in its tail.", "These states are calculated without spin–orbit coupling, which would split Au 5d.", "The remaining notes are on the crystal's structure and ground state.", "r²SCAN can give a metal moments that are too large, or that the real one lacks, and can choose the wrong order."], "caution": "Some of these results are doubtful; see the notes after them.", "structure": {"cell": {"a": 8.529, "c": 3.963}, "sites": [["Mn", "2a", 0, 0, 0], ["Pd", "8h", 0.3366, 0.3366, 0], ["Au", "8i", 0.3268, 0, 0]], "relaxed_in": "r²SCAN", "starting_structure": "a calculated one from the Alexandria database"}, "values": {"filled_shells": {"Mn 3d": {"electrons_per_atom": 5.4, "centre_eV": -3.13, "lower_mark_eV": -4.9, "upper_mark_eV": -1.4}, "Pd 4d": {"electrons_per_atom": 9.4, "centre_eV": -2.33, "lower_mark_eV": -4.9, "upper_mark_eV": -0.7}, "Au 5d": {"electrons_per_atom": 9.7, "centre_eV": -4.28, "lower_mark_eV": -6.0, "upper_mark_eV": -1.8}}, "states_at_the_fermi_level_per_eV_per_atom": 0.32, "mean_states_per_eV_per_atom_in_ranges_from_the_fermi_level": {"−1.5 to 0 eV": 1.22, "−0.3 to 0 eV": 0.34, "0 to 0.3 eV": 0.33, "0 to 1.5 eV": 0.3}, "shares_at_the_fermi_level_percent": {"Pd 4d": 42, "Au 5d": 12, "Mn 3d": 5, "the rest": 41}, "states_at_the_fermi_level_per_eV_per_atom_of_its_element": {"Mn 3d": 0.15, "Pd 4d": 0.3, "Au 5d": 0.089}}, "ground_state": {"method": "r²SCAN", "program": "our DFT code", "energy_above_hull_meV_per_atom": 4, "magnetic_order": "ferromagnetic"}, "notes_on_the_results": {"notes": ["Within 1.5 eV of the Fermi level the density of states, per eV and atom and averaged over about 0.1 eV, is highest (1.88) at −0.85 eV. Within 1.5 eV of the Fermi level it is lowest (0.24) at +0.90 eV.", "The rest of the states lies in shells that aren't named, such as most elements' outer s, or in no orbital, as between the atoms. At the Fermi level it is so large that the named shells are a poor description. Most metals' empty p shells aren't projected on, so their neighbours' counts and shares take in part of that weight."]}, "run_times": {"this_property": ["Our DFT code, r²SCAN single point with density of states, 2 runs (9 atoms, 18×18×18 k-mesh for the density of states, spin-polarised): 77 s (10×10×10 k-mesh) and 2.3 min (15×15×15 k-mesh) on 16 vCPUs (AMD EPYC)."]}}